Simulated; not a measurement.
{"formula": "Ta2Pd3Se8", "space_group": "Pbam", "property": "point defect", "of": {"defect": "interstitial Se"}, "method": {"name": "HSE06 supercell at one k-point, with the atoms held where r²SCAN left them after a search in PBEsol, and corrected for its size", "program": "VASP 6.6.1, with our DFT code for the band gap and the permittivities, and pydefect 0.10.1 for the correction"}, "notes": ["Charges from +2 to −2 were calculated, in a supercell of 78 atoms whose images lie 10.7 Å apart. There, at one mean-value k-point, away from Γ, VASP relaxed 17 defect structures with PBEsol, and then, with r²SCAN, the best at each charge that the defect held. A relaxation stops, often at its first step in the second functional, once it is predicted to gain under 4 meV more in the first or 8 meV in the second, and that gain is counted. One that runs out of steps may have up to 50 meV left. The size correction (after Kumagai and Oba) uses a static permittivity of 11.5 to 17.7 by axis.", "This method has missed carriers that trap themselves on low-spin Co in its oxides, so it may miss one on Pd here, and a level near a band edge may in truth be deeper.", "Each charge's spin was chosen at a k-point that splits degenerate levels, and in PBEsol unless another came close there, so a higher one may be the true one. Only its likeliest places were calculated, so a lower one may have been missed. Only the nearest neighbours are listed, so longer bonds may be left out."], "caution": "Some of these results are doubtful; see the notes after them.", "structure": {"cell": {"a": 11.053, "b": 15.456, "c": 3.583}, "sites": [["Pd", "2a", 0, 0, 0], ["Pd", "4g", 0.1406, 0.2782, 0], ["Ta", "4h", 0.2007, 0.8769, 0.5], ["Se", "4g", 0.0322, 0.8434, 0], ["Se", "4g", 0.2223, 0.9996, 0], ["Se", "4h", 0.0679, 0.3759, 0.5], ["Se", "4h", 0.2334, 0.7134, 0.5]], "relaxed_in": "r²SCAN", "starting_structure": "a calculated one from the Materials Project"}, "values": {"host_band_gap_eV": 1.24, "stable_charges": null, "transition_levels": [{"charges": "+1/0", "above_valence_band_eV": null, "below_conduction_band_eV": null}]}, "ground_state": {"method": "r²SCAN", "program": "our DFT code", "energy_above_hull_meV_per_atom": 0, "magnetic_order": "none"}, "notes_on_the_results": {"notes": ["VASP then ran HSE06 on four of the defect's structures and on the perfect cell, with the atoms held. Those are the states that were stable in r²SCAN or might become so, and the hybrid hasn't tested any other charge. The valence-band top is the perfect cell's highest level, moved by r²SCAN's step from its k-point to the true top, and the gap of 1.2 eV is HSE06's by our DFT code. These values leave out spin–orbit coupling, which narrows the ground state's gap by 0.02 eV.", "A carrier is widely spread in the hybrid. In so small a cell its exchange with itself and the size correction then make its level too deep, so that isn't settled.", "As the Fermi level rises through the gap, the defect's charge seems to go from +1 to 0. (+1/0) isn't settled, and came out 0.32 eV above the valence-band top and 0.92 eV below the conduction-band bottom. No negative state was found to be stable in the gap (though the crossing (0/−1) lies only 0.46 eV inside the conduction band).", "Counting from the valence-band top, the study from r²SCAN's energies, in the same gap, has (+2/+1) at 0.05 eV; (+1/0) at 0.10 eV.", "At a charge of 0, it has 2 Se at 2.32 to 2.81 Å and 1 Pd at 2.41 Å, and one Se atom has moved 0.9 Å away from it. At a charge of +1, with one unpaired electron, it has 2 Se at 2.33 to 2.80 Å and 1 Pd at 2.40 Å, and one Se atom has moved 0.9 Å away from it.", "At a charge of +1 a carrier has a wide orbital, which in so small a cell gains up to 0.07 eV too much by exchange with itself, so it may be bound that much less.", "The remaining notes are on the crystal's structure and ground state.", "At its size, the gap in r²SCAN is typically 20 to 40% too narrow, by our tests, and can be under half the real one."], "on_the_method": {"known_error": "This sort of defect wasn't checked systematically, but donors' levels deeper than 0.1 eV were 0.3 eV from measured ones on average, and anion vacancies' 0.5 eV."}}, "run_times": {"this_property": ["Our DFT code, r²SCAN single point (26 atoms, 20 k-points): 28 s on 4 vCPUs (AMD EPYC).", "Our DFT code, HSE06 single point with band energies (26 atoms, 24 k-points, bands at 5 k-points): 6.0 min on 32 vCPUs (AMD EPYC).", "Our DFT code, HSE06 single point (26 atoms, 24 k-points): 4.1 min on 32 vCPUs (AMD EPYC).", "Our DFT code, r²SCAN single point with band energies (26 atoms, 32 k-points, bands at 4 k-points): 44 s on 4 vCPUs (AMD EPYC).", "Our DFT code, r²SCAN DFPT Γ-point phonons, permittivity and Born charges with their ground state (26 atoms, 40 k-points, 144-point k-mesh for the density and further k-points of its own for the field's response): 18 s on one H100 GPU.", "pydefect, finite-size charge corrections, 18 runs: 2 to 3 s each on 4 vCPUs, summing to 42 s.", "Its runs, timed or not, include those on the perfect crystal, and the semilocal search for the defect's structures."]}}